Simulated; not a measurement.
{"formula": "TaPd14Cu", "space_group": "P4/mmm", "property": "relaxed structure and formation energy", "method": {"name": "r²SCAN", "program": "dft", "known_error": "On alloys and other crystals with few anions or none in our tests, it missed measured formation enthalpies by 0.05 eV per atom and volumes by 1.5% on average. Its competing phases and elements may have used any of our builds. Put on one zero, their energies agreed within 0.13 meV per atom in nine of ten, but about one magnetic run in fifty ended in another state."}, "notes": ["A learned potential took the relaxation's first steps, and DFT finished it. No distortion of lower symmetry was looked for, except any that an order of spins or orbitals brings, so the crystal may be unstable against one.", "The values with spin–orbit coupling rest on a further run, with no atom moved. All the others leave it out.", "The hull is built from a list of measured and predicted phases of these elements, in the same method. Most of those were relaxed by a learned potential and then loosely by DFT, which in a few left the potential's cell as it was.", "In our tests the cohesive energies of 22 transition metals missed by 0.4 eV per atom on average, and a compound carries its elements' errors in proportion.", "The states at the Fermi level are averaged over about 0.1 eV.", "A label such as Pd1 counts that element's sites, in the structure's order.", "The formation energy is relative to bcc Ta, fcc Pd (ferromagnetic in r²SCAN, unlike the real metal; the moments lower that metal by about 10 meV per Pd atom) and fcc Cu.", "Our list of phases has no other structure of this formula, so none was compared."], "structure": {"cell": {"a": 5.55, "c": 7.711}, "sites": [["Ta", "1a", 0, 0, 0], ["Pd", "1b", 0, 0, 0.5], ["Pd", "1d", 0.5, 0.5, 0.5], ["Pd", "2e", 0, 0.5, 0.5], ["Pd", "2f", 0, 0.5, 0], ["Pd", "8r", 0.2487, 0.2487, 0.2424], ["Cu", "1c", 0.5, 0.5, 0]], "relaxed_in": "r²SCAN", "before_relaxation": {"source": "a calculated one from the Alexandria database", "space_group": "P4/mmm", "cell": {"a": 5.624, "c": 7.773}, "sites": [["Ta", "1a", 0, 0, 0], ["Pd", "1b", 0, 0, 0.5], ["Pd", "1d", 0.5, 0.5, 0.5], ["Pd", "2e", 0, 0.5, 0.5], ["Pd", "2f", 0, 0.5, 0], ["Pd", "8r", 0.2486, 0.2486, 0.2426], ["Cu", "1c", 0.5, 0.5, 0]]}}, "values": {"formation_energy_eV_per_atom": -0.179, "energy_above_hull_meV_per_atom": 21, "cohesive_energy_eV_per_atom": 4.51, "band_gap_eV": 0.0, "states_at_fermi_level_per_eV_per_atom": 0.82, "unenhanced_sommerfeld_coefficient_mJ_per_K2_per_mol_of_atoms": 1.94, "density_g_per_cm3": 12.12, "volume_Å3_per_atom": 14.85, "magnetic_order": "none", "formation_energy_with_spin_orbit_eV_per_atom": -0.179, "band_gap_with_spin_orbit_eV": 0.0, "states_at_fermi_level_with_spin_orbit_per_eV_per_atom": 0.81, "dimensions_of_bonding": 3, "is_polar": false, "nearest_neighbours_Å": {"Ta–Pd": 2.7, "Pd–Pd": 2.71, "Pd–Cu": 2.72}, "neighbours": {"Ta": "12 Pd (8 at 2.70 and 4 at 2.78 Å) [cuboctahedron]", "Pd1, Pd2 and Pd3": "12 Pd at 2.78 to 2.80 Å [cuboctahedron]", "Pd4": "8 Pd at 2.71 Å, 2 Ta at 2.78 Å and 2 Cu at 2.78 Å [cuboctahedron]", "Pd5": "1 Ta at 2.70 Å, 10 Pd at 2.71 to 2.80 Å and 1 Cu at 2.72 Å [cuboctahedron]", "Cu": "12 Pd (8 at 2.72 and 4 at 2.78 Å) [cuboctahedron]"}, "shortest_distances_of_other_pairs_Å": {"Ta–Cu": 3.92}, "lowest_mixture_of_other_formulas": [{"formula": "TaPd8", "space_group": "I4/mmm", "share_of_atoms": 0.562, "formation_energy_eV_per_atom": -0.328, "structure_is_from": "OQMD"}, {"formula": "Pd", "share_of_atoms": 0.312}, {"formula": "PdCu", "space_group": "Pm-3m", "share_of_atoms": 0.125, "formation_energy_eV_per_atom": -0.124, "structure_is_from": "the Materials Project"}], "energy_above_that_mixture_meV_per_atom": 21}, "notes_on_the_results": {"notes": ["No lower state came from starting with parallel or opposed spins."]}, "run_times": {"relaxation_and_ground_state": ["The learned potential PET-MAD, first guess at the structure, which DFT may not use (16 atoms): 13 s on 4 vCPUs (AMD EPYC).", "r²SCAN single point, 9 runs (16 atoms): from 27 s (150 k-points, light settings) to 58 s (150 k-points, spin-polarised, light settings) on 4 vCPUs (Intel Xeon), summing to 7.0 min.", "r²SCAN single point, 3 runs (16 atoms): from 26 s (150 k-points, spin-polarised, light settings) to 42 s (864 k-points) on 16 vCPUs (Intel Xeon), summing to 1.7 min.", "r²SCAN relaxation (16 atoms, 150 k-points, 5 steps): 15 s on 16 vCPUs (Intel Xeon).", "r²SCAN single point with band energies (16 atoms, 245 k-points, bands at 100 k-points): 31 s on 16 vCPUs (Intel Xeon).", "r²SCAN single point with density of states (16 atoms, 72 k-points, 576-point k-mesh for the density of states): 17 s on 16 vCPUs (Intel Xeon).", "r²SCAN+SOC single point with density of states (16 atoms, 72 k-points, 576-point k-mesh for the density of states): 62 s on 16 vCPUs (Intel Xeon).", "Together these used 89 vCPU-minutes."]}}